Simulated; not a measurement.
{"formula": "Li3Cr2PaSe6", "space_group": "C2/m", "property": "Bader charges", "method": {"name": "r²SCAN, with Bader's analysis of the density", "program": "our DFT code", "known_error": "In our tests on over 100 crystals, our DFT code's and VASP's mean charges of an element differed by 0.01 e in the median, and by about 0.3 e at most, in perchlorates, where our DFT code's match a calculation with all the electrons."}, "notes": ["A Bader charge is not an oxidation state: in a salt it's usually smaller, and in an alloy it also counts how the atoms share the space.", "Our own script averages the atoms' charges, and gives any maximum of the density on a bond between two like atoms of a non-metal or metalloid to those atoms.", "Electrons between the atoms, as in an electride, count as an atom's unless the density has a maximum there.", "The values leave out spin–orbit coupling.", "The remaining notes are on the crystal's structure and ground state.", "Few compounds of Pa have been made, so a missing competing phase is likelier than usual.", "A partly filled 5f shell has several states in r²SCAN, and a calculation can end in one that is up to 0.1 eV per atom above the lowest, with another gap and another ranking of the magnetic orders.", "r²SCAN puts the filled 5f levels of protactinium too high and the empty ones too low, which can close a gap, and then makes its magnetic order unreliable.", "Without a U, r²SCAN can turn an insulating sulfide or selenide with moments into a metal, as r²SCAN did GaV₄S₈ in our tests, though most such metals had no gap in HSE06 either.", "r²SCAN can give a metal moments that are too large, or that the real one lacks, and can choose the wrong order.", "r²SCAN puts the magnetic metals Cr, Fe and Co too low in energy beside many of their compounds, so this crystal's energy above the hull may be too high."], "caution": "The crystal's structure or ground state is in some doubt; see the notes after the results.", "structure": {"cell": {"a": 6.653, "b": 11.529, "c": 6.798, "beta": 108.93}, "sites": [["Li", "2a", 0, 0, 0], ["Li", "4g", 0, 0.3336, 0], ["Cr", "4h", 0, 0.1668, 0.5], ["Pa", "2d", 0, 0.5, 0.5], ["Se", "4i", 0.2305, 0, 0.7411], ["Se", "8j", 0.2449, 0.1748, 0.2599]], "relaxed_in": "r²SCAN", "starting_structure": "a calculated one from the Alexandria database"}, "values": {"mean_charges_e": {"Li": 0.9, "Cr": 1.17, "Pa": 2.12, "Se": -1.19}, "mean_basin_volumes_Å3": {"Li": 3.9, "Cr": 12.0, "Pa": 19.8, "Se": 31.9}}, "ground_state": {"method": "r²SCAN", "program": "our DFT code", "energy_above_hull_meV_per_atom": 18, "magnetic_order": "ferromagnetic", "kind_of_order_is_decided_in_this_method": false}, "notes_on_the_results": {"notes": ["The remaining notes are on the crystal's structure and ground state.", "The ground state's moments on protactinium are the spins alone, without the orbital moments that spin–orbit coupling brings. The real moments on protactinium, and their order, may be quite different, or they may vanish.", "The magnetic order is undecided, since the lowest states are too close to rank with confidence."]}, "run_times": {"this_property": ["Our DFT code, r²SCAN single point with Bader charges (12 atoms, 8×8×8 k-mesh, spin-polarised): 1.9 min on 16 vCPUs (Intel Xeon)."]}}